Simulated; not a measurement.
{"formula": "Zr2SeS3", "space_group": "C2/m", "property": "point defect", "of": {"defect": "S on Se's site"}, "method": {"name": "DD-RSH-CAM supercell at one k-point, with the atoms held where r²SCAN+rVV10 left them after a search in PBEsol, and corrected for its size", "program": "VASP 6.6.1, with our DFT code for the band gap and the permittivities, and pydefect 0.10.1 for the correction"}, "notes": ["Charges from +2 to −2 were calculated, in a supercell of 48 atoms whose images lie 9.8 Å apart. There, at one mean-value k-point, away from Γ, VASP relaxed 16 defect structures with PBEsol, and then, with r²SCAN+rVV10, the best at each charge that the defect held. A relaxation stops, often at its first step in the second functional, once it is predicted to gain under 4 meV more in the first or 8 meV in the second, and that gain is counted. One that runs out of steps may have up to 50 meV left. The size correction (after Kumagai and Oba) uses a static permittivity of 5 to 46 by axis.", "VASP then ran DD-RSH-CAM on one of the defect's structures and on the perfect cell, with the atoms held. Those are the states that were stable in r²SCAN or might become so, and the hybrid hasn't tested any other charge. The valence-band top is the perfect cell's highest level, moved by r²SCAN's step from its k-point to the true top, and the gap of 1.5 eV is DD-RSH-CAM's by our DFT code. DD-RSH-CAM's share of exact exchange falls from 100% at short range to 12% at long range, which is the inverse of the crystal's electronic permittivity, and is half way between at 0.4 Å. Where a band edge is made of d levels whose shell isn't full, DD-RSH-CAM's gap can be far too wide: by 1 to 3 eV in the monoxides from MnO to NiO (Liu et al., 2020, J. Phys.: Condens. Matter 32, 015502). In our tests it is 0.7 eV too wide in TiO₂, whose shell is empty, and in LiCoO₂, whose cobalt has no moment, it is 6.5 eV where HSE06 gives 4.2.", "An electron that might trap itself beside it wasn't sought. Only the nearest neighbours are listed, so longer bonds may be left out."], "caution": "The crystal's structure or ground state is in some doubt; see the notes after the results.", "structure": {"cell": {"a": 16.075, "b": 3.707, "c": 12.832, "beta": 130.54}, "sites": [["Zr", "4i", 0.2457, 0, 0.1206], ["Zr", "4i", 0.2528, 0, 0.626], ["Se", "4i", 0.1209, 0, 0.6865], ["S", "4i", 0.1314, 0, 0.1949], ["S", "4i", 0.3677, 0, 0.0549], ["S", "4i", 0.3662, 0, 0.5518]], "relaxed_in": "r²SCAN+rVV10", "starting_structure": "a calculated one from the Alexandria database"}, "values": {"host_band_gap_eV": 1.5, "stable_charges": [0], "transition_levels": []}, "ground_state": {"method": "r²SCAN+rVV10", "program": "our DFT code", "energy_above_hull_meV_per_atom": 10, "magnetic_order": "none"}, "notes_on_the_results": {"notes": ["The defect is neutral at every Fermi level, with no level found in the gap. No positive state was found to be stable in the gap. No negative state was found to be stable in the gap.", "Counting from the valence-band top, the study from r²SCAN+rVV10's energies, in HSE06's gap of 1.3 eV, has no level in the gap.", "At a charge of 0, it has 3 Zr at 2.56 Å, where Se had 3 Zr at 2.69 Å.", "The remaining notes are on the crystal's structure and ground state.", "At its size, the gap in r²SCAN+rVV10 is typically 20 to 40% too narrow, by our tests, and can be under half the real one."], "on_the_method": {"known_error": "This sort of defect wasn't checked systematically, but donors' levels deeper than 0.1 eV were 0.4 eV from measured ones on average, and anion vacancies' 0.2 eV."}}, "run_times": {"this_property": ["Our DFT code, r²SCAN DFPT permittivity and Born charges with their ground state (12 atoms, 80 k-points, 320-point k-mesh for the density and further k-points of its own for the field's response): 96 s on 16 vCPUs (AMD EPYC).", "Our DFT code, RPA@r²SCAN dielectric matrix at one q-point with its ground state (12 atoms, 3 k-points, 1,212 empty bands, 150 eV screening cutoff): 21 s on 16 vCPUs (AMD EPYC).", "Our DFT code, DD-RSH-CAM single point (12 atoms, 60 k-points): 1.8 min on 16 vCPUs (AMD EPYC).", "Our DFT code, DD-RSH-CAM's screened stand-in single point with band energies (12 atoms, 60 k-points, bands at 4 k-points): 3.5 min on 16 vCPUs (AMD EPYC).", "Our DFT code, r²SCAN single point, 2 runs (12 atoms): 14 s (36 k-points) and 24 s (135 k-points) on 4 vCPUs (AMD EPYC).", "Our DFT code, r²SCAN single point with band energies, 2 runs (12 atoms, 80 k-points): 9 s (bands at 69 k-points) and 15 s (bands at 157 k-points) on 16 vCPUs (AMD EPYC).", "Our DFT code, HSE06 single point with band energies (12 atoms, 60 k-points, bands at 4 k-points): 2.8 min on 16 vCPUs (AMD EPYC).", "Our DFT code, r²SCAN single point with band energies (12 atoms, 81 k-points, bands at 4 k-points): 12 s on 4 vCPUs (AMD EPYC).", "Our DFT code, r²SCAN DFPT Γ-point phonons, permittivity and Born charges with their ground state (12 atoms, 80 k-points, 320-point k-mesh for the density and further k-points of its own for the field's response): 2.5 min on 16 vCPUs (AMD EPYC).", "pydefect, finite-size charge corrections, 16 runs: 2 to 4 s each on 4 vCPUs (AMD EPYC), summing to 48 s.", "Its runs, timed or not, include those on the perfect crystal, and the semilocal search for the defect's structures."]}}